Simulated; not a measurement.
{"formula": "Ba2Gd2O5", "space_group": "P4mm", "property": "band gap", "method": {"name": "HSE06, without phonons or spin–orbit coupling", "program": "dft", "known_error": "In our tests on 150 semiconductors to which it gave 1 to 4 eV, HSE06 missed the measured gap by 0.3 eV on average, and was up to about 1 eV too narrow in ionic ones."}, "notes": ["Whether the gap is direct is judged in the zone of the magnetic cell, which is twice as large as the crystal's primitive cell and folds its bands.", "HSE06 with spin–orbit coupling isn't set up here for magnets.", "The remaining notes are on the crystal's structure and ground state.", "r²SCAN can choose the wrong magnetic order, or give one to a crystal that really has none."], "caution": "The crystal's structure or ground state is in some doubt; see the notes after the results.", "values": {"band_gap_eV": 3.9, "gap_type": "direct", "least_direct_gap_eV": 3.9, "band_gap_with_spin_orbit_eV": null}, "structure": {"cell": {"a": 4.452, "c": 8.591}, "sites": [["Ba", "1a", 0, 0, 0], ["Ba", "1a", 0, 0, 0.4594], ["Gd", "1b", 0.5, 0.5, 0.1974], ["Gd", "1b", 0.5, 0.5, 0.6958], ["O", "1b", 0.5, 0.5, 0.9467], ["O", "2c", 0.5, 0, 0.2131], ["O", "2c", 0.5, 0, 0.6284]], "relaxed_in": "r²SCAN", "starting_structure": "a calculated one from the Alexandria database"}, "ground_state": {"method": "r²SCAN", "program": "dft", "energy_above_hull_meV_per_atom": 105, "band_gap_eV": 2.72, "magnetic_order": "antiferromagnetic"}, "notes_on_the_results": {"notes": ["The remaining notes are on the crystal's structure and ground state.", "Another structure of this formula, one built by analogy in space group Pbam, lies 55 meV per atom below the crystal."]}, "run_times": {"this_property": ["HSE06 single point (18 atoms, 32 k-points, spin-polarised): 32 s on 16 vCPUs (AMD EPYC)."]}}